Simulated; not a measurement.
{"formula": "MgNi12B5", "space_group": "Immm", "property": "orbital make-up of the electronic states", "method": {"name": "r²SCAN, with Löwdin's projections of the states", "program": "our DFT code", "known_error": "In our tests on 61 crystals, our DFT code and VASP agreed within 0.05 eV on a centre and 1 point on a share nine times in ten, but another choice of orbitals often changes a share by 10 to 60% of itself, and typically moves a centre by 0.1 eV, or by 0.3 for an early metal's d and 0.7 for a metal's p."}, "notes": ["Our DFT code projects the states on free atoms' orbitals, made orthogonal by Löwdin's method, and our own script averages over energy, so counts and shares are approximate.", "A shell's centre is the mean energy of the middle 80% of its filled states, over all its element's atoms, and its marks are the means around their 10% and 90% points. Its count includes its share of the bonds, so a formally empty shell has one too.", "Energies are from the Fermi level, and states are counted down to −12 eV, or −17 for B 2p. A shell may have gaps between its marks, so its centre is a mean and needn't be a level. Weight in a distant band can pull a mark far out, and the centre too.", "Densities of states are of both spins, and are converged to about 5%, except beside narrow peaks and in dips. Those at the Fermi level are averaged over about 0.1 eV, so beside a steep edge they take in its tail.", "The rest of the states lies in shells that aren't named, such as most elements' outer s, or in no orbital, as between the atoms. Most metals' empty p shells aren't projected on, so their neighbours' counts and shares take in part of that weight."], "values": {"filled_shells": {"Ni 3d": {"electrons_per_atom": 8.8, "centre_eV": -2.23, "lower_mark_eV": -4.4, "upper_mark_eV": -0.7}, "B 2p": {"electrons_per_atom": 2.7, "centre_eV": -5.36, "lower_mark_eV": -8.8, "upper_mark_eV": -2.3}}, "states_at_the_fermi_level_per_eV_per_atom": 0.43, "mean_states_per_eV_per_atom_in_ranges_from_the_fermi_level": {"−1.5 to 0 eV": 1.3, "−0.3 to 0 eV": 0.57, "0 to 0.3 eV": 0.39, "0 to 1.5 eV": 0.38}, "shares_at_the_fermi_level_percent": {"Ni 3d": 78, "B 2p": 12, "the rest": 9}, "states_at_the_fermi_level_per_eV_per_atom_of_its_element": {"Ni 3d": 0.5, "B 2p": 0.19}}, "structure": {"cell": {"a": 6.65, "b": 6.672, "c": 7.52}, "sites": [["Mg", "2a", 0, 0, 0], ["Ni", "8l", 0, 0.1867, 0.2788], ["Ni", "8m", 0.313, 0, 0.1796], ["Ni", "8n", 0.218, 0.3183, 0], ["B", "2c", 0.5, 0.5, 0], ["B", "4h", 0, 0.3539, 0.5], ["B", "4j", 0.5, 0, 0.3824]], "relaxed_in": "r²SCAN", "starting_structure": "a calculated one from the Alexandria database"}, "ground_state": {"method": "r²SCAN", "program": "our DFT code", "energy_above_hull_meV_per_atom": 95, "magnetic_order": "none"}, "notes_on_the_results": {"notes": ["Within 1.5 eV of the Fermi level the density of states, per eV and atom and averaged over about 0.1 eV, is highest (1.92) at the lower end of that range. Within 1.5 eV of the Fermi level it is lowest (0.27) at the upper end of that range."]}, "run_times": {"this_property": ["Our DFT code, r²SCAN single point with density of states (18 atoms, 8×8×8 k-mesh, 14×14×14 k-mesh for the density of states): 3.0 min on 16 vCPUs (Intel Xeon)."]}}